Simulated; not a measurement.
{"formula": "CaCu3Ga2Ru2O12", "space_group": "Pn-3", "property": "magnetic ground state among collinear orders", "method": {"name": "r²SCAN+U (U = 3 eV on Cu)", "program": "dft", "known_error": "It can choose the wrong order, or give one to a crystal that really has none, and on three antiferromagnets of divalent Cu in our tests, r²SCAN with a U made the strongest coupling 1.3 to 1.9 times the measured one. Its competing phases and elements may have used any of our builds. Put on one zero, their energies agreed within 0.13 meV per atom in nine of ten, but about one magnetic run in fifty ended in another state."}, "notes": ["The moments are spins alone, and a site's is that within a sphere whose radius is about 0.4 of its atom's shortest bond. That holds only a third to three quarters of a 4d or 5d ion's spin.", "Where Cu is beyond divalent, the gap and the moments can be false: r²SCAN with a U gave both to LaCuO₃, whose films are paramagnetic metals (Wang et al., arXiv:2504.07369, 2025)."], "caution": "Some of these results are doubtful; see the notes after them.", "structure": {"origin_choice": 2, "cell": {"a": 7.373}, "sites": [["Ca", "2a", 0.25, 0.25, 0.25], ["Cu", "6d", 0.25, 0.75, 0.75], ["Ga", "4b", 0, 0, 0], ["Ru", "4c", 0.5, 0.5, 0.5], ["O", "24h", 0.0548, 0.5726, 0.7516]], "relaxed_in": "r²SCAN+U (U = 3 eV on Cu)", "starting_structure": "a calculated one from the Alexandria database"}, "values": {"magnetic_order": "ferrimagnetic", "kind_of_order_is_decided_in_this_method": true, "net_moment_μB_per_formula_unit": 3.0, "magnetisation_T": 0.17, "site_moments_μB": {"Cu": -0.62, "Ru": 1.48, "O": 0.06}, "list_of_orders": [{"order": "the ground state's order (spins opposed in all of the Cu–Ru pairs at 3.20 Å, none of the Cu–Cu pairs at 3.70 Å and none at 5.23 Å)", "energy_meV_per_magnetic_atom": -126}, {"order": "spins opposed in 5/6 of the Cu–Ru pairs at 3.20 Å, 1/3 of the Cu–Cu pairs at 3.70 Å and 1/3 at 5.23 Å", "energy_meV_per_magnetic_atom": -104}, {"order": "spins opposed in 3/4 of the Cu–Ru pairs at 3.20 Å, none of the Cu–Cu pairs at 3.70 Å and none at 5.23 Å", "energy_meV_per_magnetic_atom": -102}, {"order": "parallel spins", "energy_meV_per_magnetic_atom": 0}]}, "ground_state": {"method": "r²SCAN+U", "program": "dft", "energy_above_hull_meV_per_atom": 0}, "notes_on_the_results": {"notes": ["By their coarse meshes of k-points, the list's energies can be several meV off.", "Spins are opposed in all of the Cu–Ru pairs at 3.19 Å and in none of the Cu–Cu pairs at 3.69 Å.", "This is the lowest state found from 39 collinear starts. The list's distances and energies, per Cu or Ru atom, are from rougher runs with fewer k-points, on the structure relaxed from parallel spins. With the two compared states relaxed and with the full k-points, this state lies 130 meV per Cu or Ru atom below parallel spins. The list leaves out further states, from −93 up.", "The electrons with a U may settle in several states, and this is the lowest that a search found in this cell.", "The crystal has moments on Ru, which has no U, and in our tests on such compounds the gap in r²SCAN+U was typically a third of HSE06's.", "The ground state leaves out spin–orbit coupling, which is strong on Ru, and can change or remove the moments, and with them the order and any gap."]}}